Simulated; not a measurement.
{"formula": "RbKAgSb", "space_group": "P2_1/m", "property": "orbital make-up of the electronic states", "method": {"name": "r²SCAN+rVV10, with Löwdin's projections of the states", "program": "our DFT code", "known_error": "In our tests on 61 crystals, our DFT code and VASP agreed within 0.05 eV on a centre and 1 point on a share nine times in ten, but another choice of orbitals often changes a share by 10 to 60% of itself, and typically moves a centre by 0.1 eV, or by 0.3 for an early metal's d and 0.7 for a metal's p."}, "notes": ["Our DFT code projects the states on free atoms' orbitals, made orthogonal by Löwdin's method, and our own script averages over energy, so counts and shares are approximate.", "A shell's centre is the mean energy of the middle 80% of its filled states, over all its element's atoms, and its marks are the means around their 10% and 90% points. Its count includes its share of the bonds, so a formally empty shell has one too.", "The shares of the highest filled and the lowest empty state are means over any states that are degenerate with them. Those within 0.3 eV can differ, since a flatter band nearby can outweigh that state.", "These states are calculated without spin–orbit coupling, which would split Rb 4p and Sb 5p.", "The remaining notes are on the crystal's structure and ground state.", "The gap in r²SCAN+rVV10 is typically 20 to 30% too narrow, by our tests."], "caution": "Some of these results are doubtful; see the notes after them.", "structure": {"cell": {"a": 6.491, "b": 6.281, "c": 7.081, "beta": 104.07}, "sites": [["Rb", "2e", 0.4553, 0.25, 0.8245], ["K", "2e", 0.8101, 0.25, 0.4958], ["Ag", "2a", 0, 0, 0], ["Sb", "2e", 0.2465, 0.25, 0.2727]], "relaxed_in": "r²SCAN+rVV10", "starting_structure": "a calculated one from the Open Quantum Materials Database"}, "values": {"filled_shells": {"Rb 4p": {"electrons_per_atom": 6.0, "centre_eV": -11.91, "lower_mark_eV": -12.1, "upper_mark_eV": -11.8}, "K 3p": {"electrons_per_atom": 6.0, "centre_eV": -14.52, "lower_mark_eV": -14.6, "upper_mark_eV": -14.4}, "Ag 4d": {"electrons_per_atom": 9.9, "centre_eV": -3.88, "lower_mark_eV": -4.3, "upper_mark_eV": -3.4}, "Sb 5s": {"electrons_per_atom": 1.7, "centre_eV": -8.11, "lower_mark_eV": -8.5, "upper_mark_eV": -5.4}, "Sb 5p": {"electrons_per_atom": 4.5, "centre_eV": -0.85, "lower_mark_eV": -3.1, "upper_mark_eV": -0.2}}, "shares_within_0.3_eV_of_the_valence_band_top_percent": {"Sb 5p": 84, "Ag 4d": 6, "the rest": 10}, "shares_within_0.3_eV_of_the_conduction_band_bottom_percent": {"Sb 5p": 7, "Sb 5s": 1, "the rest": 92}, "shares_of_the_highest_filled_state_percent": {"Sb 5p": 85, "Ag 4d": 6, "the rest": 9}, "shares_of_the_lowest_empty_state_percent": {"Sb 5p": 1, "the rest": 99}}, "ground_state": {"method": "r²SCAN+rVV10", "program": "our DFT code", "energy_above_hull_meV_per_atom": 0, "magnetic_order": "none"}, "notes_on_the_results": {"notes": ["Energies are from the valence-band top, and states are counted down to −12 eV, or −17 for Rb 4p, K 3p, Sb 5s and Sb 5p. A shell may have gaps between its marks, so its centre is a mean and needn't be a level. Weight in a distant band can pull a mark far out, and the centre too.", "The highest energy at which Rb 4p holds most of the states is −11.73 eV, and the next band begins 3.00 eV above that. The highest energy at which K 3p holds most of the states is −14.43 eV, and the next band begins 2.35 eV above that.", "The rest of the states lies in shells that aren't named, such as most elements' outer s, or in no orbital, as between the atoms. At the conduction-band bottom it is so large that the named shells are a poor description. Most metals' empty p shells aren't projected on, so their neighbours' counts and shares take in part of that weight."]}, "run_times": {"this_property": ["Our DFT code, r²SCAN+rVV10 single point with density of states (8 atoms, 4×4×4 k-mesh, 648-point k-mesh for the density of states): 49 s on 16 vCPUs (Intel Xeon)."]}}